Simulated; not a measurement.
{"formula": "CuHgInTe3", "space_group": "Cm", "property": "plasma frequency and Fermi velocity", "method": {"name": "r²SCAN+rVV10", "program": "The DFT code and BoltzTraP2 26.3.1", "known_error": "In our tests on 28 metals, its plasma frequencies missed the measured ones by 13% in the median and were mostly too high, most of all in the magnets Fe and FeSn, at 1.7 and 2.6 times the measured."}, "notes": ["The remaining notes are on the crystal's structure and ground state.", "r²SCAN+rVV10 puts Cu's and Ag's filled d levels too high, so such a compound's gap is typically 0.6 to 1.1 eV too narrow, and can close."], "caution": "Some of these results are doubtful; see the notes after them.", "structure": {"cell": {"a": 14.804, "b": 4.452, "c": 6.318, "beta": 115.28}, "sites": [["Cu", "2a", 0, 0, 0], ["Hg", "2a", 0.3405, 0, 0.324], ["In", "2a", 0.6625, 0, 0.6391], ["Te", "2a", 0.1544, 0, 0.9096], ["Te", "2a", 0.5006, 0, 0.2007], ["Te", "2a", 0.8449, 0, 0.605]], "relaxed_in": "r²SCAN+rVV10", "starting_structure": "a calculated one, made by putting other elements into a structure from the Materials Project or the Crystallography Open Database and relaxing it with the learned potential PET-OMat"}, "values": {"plasma_frequency_eV": null, "rms_fermi_velocity_1e5_m_per_s": null, "resistivity_times_mean_free_path_1e-16_ohm_m2": null}, "ground_state": {"method": "r²SCAN+rVV10", "program": "dft", "energy_above_hull_meV_per_atom": 4, "magnetic_order": "none"}, "notes_on_the_results": {"notes": ["BoltzTraP2 interpolated the bands from 2118 irreducible k-points. The sums over the Fermi surface are at 300 K, without spin–orbit coupling. The plasma frequency is Drude's, unscreened. All electrons are taken to have one mean free path λ, which isn't calculated. Correlations that make electrons heavier are left out. The figures below failed a check, so they are only a guide, and aren't given as values.", "The plasma frequency is 0.14 eV along b, 0.14 at 11° from c and 0.13 at 11° from the normal to the bc plane, with a root mean square of 0.14. The root-mean-square velocity is 4.97 × 10⁵ m/s.", "The resistivity times λ is 14000 × 10⁻¹⁶ Ω m² along b, 17000 at 6° from c and 22000 at 6° from the normal to the bc plane, with a harmonic mean of 17000. A product of over 999 isn't given as a value, since it is only rough, and the k-mesh's noise can make it far too low.", "With under 0.02 states per eV and atom at the Fermi level the sums are unsure, since the k-meshes may miss or misjudge such small pockets of carriers. The valence and conduction bands overlap by next to nothing, if at all, so the number of carriers depends strongly on the temperature.", "These figures aren't quite converged: between the two densest k-meshes that were used, the lowest, the middle and the highest plasma frequency differ by 0.01, 0.01 and 0.01 eV, and their root mean square by 4%.", "A plasma frequency under 0.2 eV may be mostly the k-mesh's noise."]}, "run_times": {"this_property": ["r²SCAN+rVV10 single point with band energies, 7 runs (6 atoms, 243 k-points): from 11 s (bands at 112 k-points) to 3.2 min (bands at 2,118 k-points) on 16 vCPUs, summing to 6.9 min.", "BoltzTraP2, band interpolation and Boltzmann transport, 4 runs (6 atoms, 4 bands): from 2 s (112 irreducible k-points) to 14 s (2,118 irreducible k-points) on 4 vCPUs (AMD EPYC), summing to 21 s.", "Together these used 1.9 vCPU-hours."]}}